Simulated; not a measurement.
{"formula": "MgBeTe2", "space_group": "Pmn2_1", "property": "Pockels effect", "method": {"name": "r²SCAN perturbation theory for χ⁽²⁾, the Raman tensors and the Born charges, and r²SCAN+rVV10 finite displacements for the vibrations at Γ, in a clamped cell at 0 K and at low optical frequency", "program": "The DFT code for χ⁽²⁾, the Raman tensors and the refractive indices for the vibrations, the Born charges and the clamped permittivity for the crystal's structure, with our own scripts for combining those by Veithen, Gonze and Ghosez's formula", "known_error": "In our tests on ten bulk crystals with gaps over 1.5 eV in r²SCAN, a main entry was typically 16% from the measured one and 0.6 to 1.3 times it, but three or four times off against films of AlN and GaN, and other entries were rougher."}, "notes": ["r is in Voigt's notation, with x, y and z along a, b and c. Symmetry gives the entries that aren't listed, and all change sign in the inverted crystal.", "Each largest value is over all polarisations of the light and directions of the field. The field's sense, which isn't given, is the one that makes r positive, and its parts' signs follow that.", "A field E changes the refractive index n by −n³rE/2.", "A direction in square brackets is a lattice vector's.", "The values leave out spin–orbit coupling.", "The remaining notes are on the crystal's structure and ground state.", "The gap in r²SCAN+rVV10 is typically 20 to 30% too narrow, by our tests.", "With spin–orbit coupling a gap in r²SCAN+rVV10 is usually too narrow, so it needn't be nearer the real one than the gap without."], "values": {"largest_r_pm_per_V": 0.95, "largest_n3r_pm_per_V": 13.9, "largest_n3r_over_the_permittivity_along_the_field_pm_per_V": 1.75, "of_the_largest_r": {"light_polarised": "along [011]", "field": "at θ = 41° from z and φ = 90° from x", "electrons_part_pm_per_V": 1.38, "ions_part_pm_per_V": -0.42, "clamped_permittivity_along_the_field": 7.97, "vibrations_that_give_most": [{"frequency_cm-1": 430, "part_pm_per_V": -0.26, "kinetic_energy": "95% on Be"}, {"frequency_cm-1": 413, "part_pm_per_V": -0.13, "kinetic_energy": "95% on Be"}, {"frequency_cm-1": 435, "part_pm_per_V": -0.11, "kinetic_energy": "95% on Be"}]}, "r_pm_per_V": {"r23": -0.89, "r42": -0.67, "r33": -0.36, "r51": 0.09, "r13": 0.09}, "electrons_parts_pm_per_V": {"r23": -1.22, "r42": -1.24, "r33": 0.02, "r51": 0.94, "r13": 0.93}, "ions_parts_pm_per_V": {"r23": 0.33, "r42": 0.56, "r33": -0.38, "r51": -0.84, "r13": -0.84}, "refractive_indices_for_light_polarised": {"along a": 2.439, "along b": 2.45, "along c": 2.433}}, "structure": {"cell": {"a": 4.21, "b": 8.663, "c": 6.021}, "sites": [["Mg", "2a", 0, 0.1397, 0], ["Be", "2a", 0, 0.6099, 0.0027], ["Te", "2a", 0, 0.3987, 0.2755], ["Te", "2a", 0, 0.8535, 0.2079]], "relaxed_in": "r²SCAN+rVV10", "starting_structure": "a calculated one from the Alexandria database"}, "ground_state": {"method": "r²SCAN+rVV10", "program": "dft", "energy_above_hull_meV_per_atom": 49, "magnetic_order": "none"}, "notes_on_the_results": {"notes": ["The electrons' response keeps r²SCAN's own gap, which is about 2.4 eV on its k-mesh, though a mesh can miss the band edges. The cell is clamped, as above its acoustic resonances, so the part that a piezoelectric strain adds is left out.", "The product n³r is largest for about the same light and field as r.", "The ratio of n³r to the clamped permittivity along the field is largest for about the same light and field as r.", "The structure was relaxed with older ones. The vibrations and the Born charges have the older ones too."]}, "run_times": {"this_property": ["r²SCAN+rVV10 finite-difference Γ-point phonons with their ground state (8 atoms, 80 k-points): 45 s on 16 vCPUs (AMD EPYC).", "r²SCAN DFPT permittivity and Born charges with their ground state (8 atoms, 80 k-points, further k-points of its own for the field's response): 32 s on 16 vCPUs (AMD EPYC).", "r²SCAN DFPT Raman tensors and χ⁽²⁾ with their ground state (8 atoms, 72 k-points, further k-points of its own for the field's response): 1.7 min on 16 vCPUs (Intel Xeon).", "Together these used 48 vCPU-minutes."]}}